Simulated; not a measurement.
{"formula": "Mn2GeO4", "space_group": "Pbam", "property": "a calculation that gave no result", "of": {"calculation": "magnetocrystalline anisotropy", "settings": {"functional": "r2SCAN", "self-consistent": false}}, "method": {"name": "magnetocrystalline anisotropy, for the crystal as relaxed in r²SCAN+U (U = 1.7 eV on Mn)", "program": "dft"}, "notes": ["The remaining notes are on the crystal's structure and ground state.", "The measured crystal that matches it was made under high pressure, and may be only metastable at normal pressure.", "A real form can lie above another if it is made at high pressure or temperature. DFT can also misrank two forms, as r²SCAN puts rutile above anatase, and hcp Co above bcc.", "In our tests on oxides of divalent Mn or Ni, the gap in r²SCAN with a U was mostly too narrow, by up to 1.8 eV.", "r²SCAN+U can choose the wrong magnetic order, or give one to a crystal that really has none."], "caution": "The crystal's structure or ground state is in some doubt; see the notes after the results.", "structure": {"cell": {"a": 5.251, "b": 9.352, "c": 2.943}, "sites": [["Mn", "4g", 0.0609, 0.3235, 0], ["Ge", "2b", 0, 0, 0.5], ["O", "4g", 0.2302, 0.0431, 0], ["O", "4h", 0.1303, 0.8139, 0.5]], "relaxed_in": "r²SCAN+U (U = 1.7 eV on Mn)", "starting_structure": "a measured one from the Crystallography Open Database"}, "ground_state": {"method": "r²SCAN+U", "program": "dft", "energy_above_hull_meV_per_atom": 17, "magnetic_order": "antiferromagnetic"}, "notes_on_the_results": {"notes": ["The anisotropy is not settled, since the spins' response to spin–orbit coupling comes out unstable. An unstable response may be the method's fault, or the calculated collinear order may be no minimum.", "The remaining notes are on the crystal's structure and ground state.", "The crystal lies 17 meV per atom above another structure of this formula, a measured one (COD 9000261) in space group Imma.", "In rougher runs, whose k-points may differ, another magnetic order has nearly the lowest one's energy, and a gap in r²SCAN+U that is about 0.7 eV wider."]}, "run_times": {"this_calculation": ["r²SCAN single point with force-theorem magnetic anisotropy, stopped by an error, 3 runs (28 atoms, 32 k-points, spin-polarised): 38 to 73 s each on 16 vCPUs (AMD EPYC), summing to 2.5 min."]}}